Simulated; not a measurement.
{"formula": "Li3V2F8", "space_group": "P2_1/c", "property": "magnetic ground state among collinear orders", "method": {"name": "r²SCAN+U (U = 1 eV on V)", "program": "dft", "known_error": "On oxides and halides with a U in our tests, it told rightly whether a magnet has a net moment or is an antiferromagnet in 158 of 184, missed measured ordered moments by 0.3 μB on average, and gave an order to 10 of 11 that really have none. Its competing phases and elements may have used any of our builds. Put on one zero, their energies agreed within 0.13 meV per atom in nine of ten, but about one magnetic run in fifty ended in another state."}, "notes": ["The moments are spins alone, and a site's is that within a sphere whose radius is about 0.4 of its atom's shortest bond.", "The polarisation is averaged over about 0.1 eV."], "caution": "Some of these results are doubtful; see the notes after them.", "structure": {"cell": {"a": 5.614, "b": 5.021, "c": 9.929, "beta": 96.71}, "sites": [["Li", "2a", 0, 0, 0], ["Li", "4e", 0.4624, 0.032, 0.1378], ["V", "4e", 0.1335, 0.0147, 0.3709], ["F", "4e", 0.0622, 0.1879, 0.1873], ["F", "4e", 0.1567, 0.6735, 0.0533], ["F", "4e", 0.2994, 0.1561, 0.9486], ["F", "4e", 0.4143, 0.6401, 0.8025]], "relaxed_in": "r²SCAN+U (U = 1 eV on V)", "starting_structure": "a calculated one from the Alexandria database"}, "values": {"magnetic_order": "ferromagnetic", "kind_of_order_is_decided_in_this_method": false, "net_moment_μB_per_formula_unit": 5.0, "magnetisation_T": 0.42, "site_moments_μB": {"V": 1.88}, "spin_polarisation_at_fermi_level_percent": 100, "whole_band_gap_of_the_insulating_spin_eV": 7.9, "list_of_orders": [{"order": "parallel spins", "energy_meV_per_magnetic_atom": 0}, {"order": "spins opposed in none of the V–V pairs at 3.12 Å, none at 3.67 Å, all at 4.59 Å and none at 7.34 Å", "energy_meV_per_magnetic_atom": 0.2}, {"order": "spins opposed in none of the V–V pairs at 3.12 Å, half at 3.67 Å, none at 4.59 Å and all at 7.34 Å", "energy_meV_per_magnetic_atom": 7.1}, {"order": "spins opposed in none of the V–V pairs at 3.12 Å, half at 3.67 Å, all at 4.59 Å and all at 7.34 Å", "energy_meV_per_magnetic_atom": 7.2}, {"order": "spins opposed in all of the V–V pairs at 3.12 Å, half at 3.67 Å, none at 4.59 Å and none at 7.34 Å", "energy_meV_per_magnetic_atom": 14.9}]}, "ground_state": {"method": "r²SCAN+U", "program": "dft", "energy_above_hull_meV_per_atom": 41}, "notes_on_the_results": {"notes": ["By their coarse meshes of k-points, the list's energies can be several meV off.", "The magnetic order is undecided, since the lowest states are too close to rank with confidence. One of them has opposed spins and no net moment, and the values are for another.", "This is the lowest state found from 16 collinear starts. The list's distances and energies, per V, are from rougher runs with fewer k-points, on the structure relaxed from parallel spins. With the full k-points, and relaxed only where that promised a gain, the best other state lies 0.2 meV per V higher. The list leaves out further states, from +7.3 up.", "The electrons with a U may settle in several states, and this is the lowest that a search found in this cell.", "The ground state's Fermi level lies about 0.2 eV above a gap of about 0.6 eV, with 2 electrons between them for every 26 atoms, and about 0.2 eV below a gap of about 2.7 eV, with 2 holes between them for every 26 atoms. It is a half-metal, with its gap in the minority spin.", "The crystal comes out as a metal with its U, which suits insulators: a U favours moments, and an order of charges or orbitals that would open a gap can be missed."]}}